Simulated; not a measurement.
{"formula": "Hf5ZnSb3", "space_group": "P6_3/mcm", "property": "plasma frequency and Fermi velocity", "method": {"name": "r²SCAN", "program": "The DFT code and BoltzTraP2 26.3.1", "known_error": "In our tests on 28 metals, its plasma frequencies missed the measured ones by 13% in the median and were mostly too high, most of all in the magnets Fe and FeSn, at 1.7 and 2.6 times the measured."}, "notes": ["BoltzTraP2 interpolated the bands from 2304 irreducible k-points. The sums over the Fermi surface are at 300 K, without spin–orbit coupling. The plasma frequency is Drude's, unscreened. All electrons are taken to have one mean free path λ, which isn't calculated. Correlations that make electrons heavier are left out."], "structure": {"cell": {"a": 8.557, "c": 5.748}, "sites": [["Hf", "4d", "1/3", "2/3", 0], ["Hf", "6g", 0.2679, 0, 0.25], ["Zn", "2b", 0, 0, 0], ["Sb", "6g", 0.6137, 0, 0.25]], "relaxed_in": "r²SCAN", "starting_structure": "a calculated one from the Materials Project"}, "values": {"plasma_frequency_eV": 2.75, "rms_fermi_velocity_1e5_m_per_s": 3.76, "resistivity_times_mean_free_path_1e-16_ohm_m2": 26.5, "lowest_plasma_frequency_eV": 2.63, "highest_plasma_frequency_eV": 2.96, "resistivity_times_mean_free_path_along_best_axis_1e-16_ohm_m2": 24.4, "resistivity_times_mean_free_path_along_worst_axis_1e-16_ohm_m2": 27.7}, "ground_state": {"method": "r²SCAN", "program": "dft", "energy_above_hull_meV_per_atom": 0, "magnetic_order": "none"}, "notes_on_the_results": {"notes": ["The plasma frequency is 2.63 eV in the ab plane and 2.96 along c, with a root mean square of 2.75. On their own k-mesh, these sums have 0.41 states per eV and atom at the Fermi level.", "The resistivity times λ is 27.7 × 10⁻¹⁶ Ω m² in the ab plane and 24.4 along c, with a harmonic mean of 26.5."]}, "run_times": {"this_property": ["r²SCAN single point with band energies, 12 runs (18 atoms, 175 k-points): from 14 s (bands at 35 k-points) to 2.8 min (bands at 1,152 k-points) on 16 vCPUs (AMD EPYC), summing to 15 min.", "BoltzTraP2, band interpolation and Boltzmann transport, 6 runs (18 atoms, 10 bands): from 3 s (144 irreducible k-points) to 57 s (2,304 irreducible k-points) on 4 vCPUs (AMD EPYC), summing to 85 s.", "Together these used 4.1 vCPU-hours."]}}